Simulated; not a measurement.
{"formula": "LaVO4", "space_group": "P2_1/c", "property": "the optical frequencies, with the atoms that move in each", "method": {"name": "lattice dynamics at Γ, starting from the crystal as relaxed in r²SCAN", "program": "our DFT code", "run_in": "r²SCAN", "as_run": ["Our DFT code calculated the vibrations at Γ by perturbation theory in r²SCAN, for the relaxed crystal."], "in_general": "The harmonic frequencies at the zone centre of the primitive cell are calculated in the ground state's own method and magnetic order, for a metal or an insulator. They leave out the longitudinal shift, anharmonicity and the rest of the zone, so they can't show that a crystal is stable. Against 15 or more crystals' measurements, r²SCAN's and HSE06's highest frequency was typically 2 or 3% off, more if soft. Our DFT code gives the force constants, or VASP the forces on displaced atoms, from which our own scripts take them. The scripts impose the crystal's symmetry and the acoustic sum rule, and find the modes."}, "notes": ["Our DFT code calculated the vibrations at Γ by perturbation theory in r²SCAN, for the relaxed crystal."], "values": {"lowest_optical_vibration_at_Γ_in_cm⁻¹": 68, "highest_vibration_at_Γ_without_the_longitudinal_shift_in_cm⁻¹": 897}, "structure": {"cell": {"a": 6.724, "b": 7.29, "c": 8.4, "beta": 125.73}, "sites": [["La", "4e", 0.1756, 0.1564, 0.2781], ["V", "4e", 0.3138, 0.6649, 0.1988], ["O", "4e", 0.1116, 0.6562, 0.6141], ["O", "4e", 0.1814, 0.0016, 0.7541], ["O", "4e", 0.3424, 0.6054, 0.0181], ["O", "4e", 0.391, 0.2202, 0.1183]], "relaxed_in": "r²SCAN", "starting_structure": "a measured one from the Crystallography Open Database"}, "notes_on_the_results": {"notes": ["Optical vibrations at Γ in cm⁻¹, each with the element that has the largest share of its kinetic energy: 68 (72% La), 72 (77% La), 80 (77% La), 90 (73% La), 92 (62% La), 101 (53% O), 104 (79% La), 105 (86% La), 117 (78% La), 123 (66% O), 128 (73% La), 130 (61% O), 137 (61% O), 145 (63% O), 155 (53% O), 156 (46% O), 156 (91% O), 157 (68% O), 167 (37% O), 168 (45% La), 169 (41% O), 186 (49% O), 190 (78% O), 196 (81% O), 201 (55% O), 220 (86% O), 227 (73% O), 227 (77% O), 227 (85% O), 239 (77% O), 250 (79% O), 253 (97% O), 256 (94% O), 292 (88% O), 297 (93% O), 305 (82% O), 310 (94% O), 329 (85% O), 331 (94% O), 348 (95% O), 358 (87% O), 368 (95% O), 369 (95% O), 386 (95% O), 394 (89% O), 394 (86% O), 402 (90% O), 425 (80% O), 428 (94% O), 434 (72% O), 439 (77% O), 439 (94% O), 480 (81% O), 777 (65% O), 781 (66% O), 784 (64% O), 799 (66% O), 802 (64% O), 804 (68% O), 822 (70% O), 831 (71% O), 843 (69% O), 849 (77% O), 852 (68% O), 868 (85% O), 868 (98% O), 882 (98% O), 884 (86% O), 897 (80% O). In a polar crystal these are the transverse frequencies.", "Each element's frequency in cm⁻¹, if one of its atoms moved in every primitive cell, all in step, with the other atoms held, as a root mean square over sites and directions: La 128, V 517 and O 491. The root mean square of all the frequencies at Γ, with the three acoustic ones as zero, is 456 cm⁻¹."]}, "run_times": {"this_calculation": ["Our DFT code, r²SCAN DFPT Γ-point phonons with their ground state (24 atoms, 36 k-points): 52 s on 16 vCPUs (AMD EPYC)."]}}